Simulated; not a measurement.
{"formula": "LaTiN2", "space_group": "P4/nmm", "property": "Bader charges", "method": {"name": "r²SCAN, with Bader's analysis of the density", "program": "our DFT code", "known_error": "In our tests on over 100 crystals, our DFT code's and VASP's mean charges of an element differed by 0.01 e in the median, and by about 0.3 e at most, in perchlorates, where our DFT code's match a calculation with all the electrons."}, "notes": ["Sites are numbered by element in the order of the structure's list, and are given only where an element's atoms differ by 0.05 e or more.", "A Bader charge is not an oxidation state: in a salt it's usually smaller, and in an alloy it also counts how the atoms share the space.", "Our own script averages the atoms' charges, and gives any maximum of the density on a bond between two like atoms of a non-metal or metalloid to those atoms.", "Electrons between the atoms, as in an electride, count as an atom's unless the density has a maximum there."], "structure": {"origin_choice": 2, "cell": {"a": 3.839, "c": 7.793}, "sites": [["La", "2c", 0.25, 0.25, 0.3472], ["Ti", "2c", 0.25, 0.25, 0.914], ["N", "2a", 0.75, 0.25, 0], ["N", "2c", 0.25, 0.25, 0.6702]], "relaxed_in": "r²SCAN", "starting_structure": "a calculated one from the Alexandria database"}, "values": {"mean_charges_e": {"La": 1.56, "Ti": 1.91, "N": -1.74}, "charges_of_unlike_sites_e": {"N1": -1.7, "N2": -1.77}, "mean_basin_volumes_Å3": {"La": 21.2, "Ti": 7.9, "N": 14.2}}, "ground_state": {"method": "r²SCAN", "program": "our DFT code", "energy_above_hull_meV_per_atom": 56, "magnetic_order": "none"}, "run_times": {"this_property": ["Our DFT code, r²SCAN single point with Bader charges (8 atoms, 810 k-points): 31 s on 4 vCPUs (Intel Xeon)."]}}